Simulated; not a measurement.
{"formula": "MnInZrS3", "space_group": "Cmcm", "property": "magnetic ground state among collinear orders", "method": {"name": "r²SCAN", "program": "dft", "known_error": "On metals of V to Ni other than oxides and halides in our tests, it told rightly whether a magnet has a net moment or is an antiferromagnet in 82 of 96, made strong magnets' net moments 14% too large on average, and gave moments to 13 of 22 that have no magnetic order. Its competing phases and elements may have used one too. Put on one zero, their energies agreed within 0.13 meV per atom in nine of ten, but about one magnetic run in fifty ended in another state."}, "notes": ["The moments are spins alone, and a site's is that within a sphere whose radius is about 0.4 of its atom's shortest bond.", "A label such as S1 counts that element's sites, in the structure's order.", "Without a U, r²SCAN can turn an insulating sulfide or selenide with moments into a metal, as r²SCAN did GaV₄S₈ in our tests, though most such metals had no gap in HSE06 either.", "r²SCAN can give a metal moments that are too large, or that the real one lacks, and can choose the wrong order."], "caution": "Some of these results are doubtful; see the notes after them.", "values": {"magnetic_order": "antiferromagnetic", "kind_of_order_is_decided_in_this_method": true, "net_moment_μB_per_formula_unit": 0.0, "site_moments_μB": {"Mn": [3.76, -3.76], "Zr": [0.26, -0.26], "S1": [0.07, -0.07]}, "list_of_orders": [{"order": "the ground state's order (spins opposed in none of the Mn–Mn pairs at 3.76 Å, none at 5.24 Å and all at 7.21 Å)", "energy_meV_per_magnetic_atom": -10.3}, {"order": "parallel spins", "energy_meV_per_magnetic_atom": 0}, {"order": "spins opposed in all of the Mn–Mn pairs at 3.76 Å, all at 5.24 Å and half at 7.21 Å", "energy_meV_per_magnetic_atom": 31}, {"order": "spins opposed in none of the Mn–Mn pairs at 3.76 Å, half at 5.24 Å and all at 7.21 Å", "energy_meV_per_magnetic_atom": 86}]}, "structure": {"cell": {"a": 3.743, "b": 13.79, "c": 10.04}, "sites": [["Mn", "4c", 0, 0.4384, 0.25], ["In", "4c", 0, 0.7294, 0.25], ["Zr", "4a", 0, 0, 0], ["S", "4c", 0, 0.0507, 0.25], ["S", "8f", 0, 0.3708, 0.0361]], "relaxed_in": "r²SCAN", "starting_structure": "a calculated one from the Alexandria database"}, "ground_state": {"method": "r²SCAN", "program": "dft", "energy_above_hull_meV_per_atom": 87}, "notes_on_the_results": {"notes": ["By their coarse meshes of k-points, the list's energies can be several meV off.", "Spins are parallel out to 6.49 Å, and opposed in all of the Mn–Mn pairs at 7.14 Å and in all at 7.46 Å. The spins form alternating (012) layers, 2.4 Å apart. The pairs that S bridges at over 140° are Zr–S–Zr at 5.02 Å (149°), all parallel.", "This is the lowest state found from nine collinear starts. The list's distances and energies, per Mn, are from rougher runs with fewer k-points, on the structure relaxed from parallel spins. With the two compared states relaxed and with the full k-points, this state lies 14.8 meV per Mn below parallel spins. The list leaves out further states, from +96 up."]}}